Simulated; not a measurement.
{"formula": "SrGeO3", "space_group": "C2/c", "property": "vacancy", "of": {"defect": "O vacancy", "site": ["O", "8f", 0.0506, 0.0612, 0.899], "charge": 0}, "method": {"name": "r²SCAN supercell, relaxed in a fixed cell", "program": "dft", "known_error": "In 25 pure metals the vacancy's energy was 0.3 eV from the measured one on average and up to 1.1 eV off, and O's in twelve oxides 0.8 eV and up to 1.9; no alloy or metallic compound was checked, and of magnetic compounds only two oxides, whose O vacancies were 0.3 and 0.9 eV too high."}, "notes": ["It is in a supercell of 90 atoms that repeats every 11.3 Å.", "In the compound the chemical potential of O is at most its element's, and wherever it is lower, the vacancy costs less by as much.", "Only the neutral defect was calculated, though in a crystal with a gap a charged one may cost less.", "An element's sites are numbered in the order in which the structure lists them.", "The remaining notes are on the crystal's structure and ground state.", "The gap in r²SCAN is typically 20 to 30% too narrow, by our tests."], "structure": {"cell": {"a": 12.563, "b": 7.273, "c": 11.265, "beta": 111.34}, "sites": [["Sr", "4c", 0.25, 0.25, 0], ["Sr", "8f", 0.0858, 0.2437, 0.4993], ["Ge", "4e", 0, 0.8433, 0.25], ["Ge", "8f", 0.1295, 0.4525, 0.2464], ["O", "4e", 0, 0.3505, 0.25], ["O", "8f", 0.0506, 0.0612, 0.899], ["O", "8f", 0.1161, 0.3011, 0.7486], ["O", "8f", 0.1252, 0.4067, 0.0951], ["O", "8f", 0.2277, 0.4038, 0.3944]], "relaxed_in": "r²SCAN", "starting_structure": "a measured one from the Crystallography Open Database"}, "values": {"formation_energy_with_its_atom_put_in_its_element_eV": 3.4, "the_same_with_no_atom_moved_eV": 4.13, "element_as": "O₂ molecules", "change_of_net_moment_muB": 0.0}, "ground_state": {"method": "r²SCAN", "program": "dft", "energy_above_hull_meV_per_atom": 0, "magnetic_order": "none"}, "notes_on_the_results": {"notes": ["Of the sites that DFT relaxed, the cheapest is O2.", "Relaxing moves the nearest atom, Ge, by 0.24 Å inwards.", "The crystal's gap in r²SCAN is 4.13 eV, and the vacancy leaves 2.0 electrons in it, about 1.2 eV above the valence band.", "A learned potential (PET-OMat) gave DFT its first guesses, and found no other low minimum by pushing the atoms around this vacancy. From the undistorted crystal, DFT reached the same energy. Also relaxed: O5, 0.01 eV higher (its largest move is Ge's 0.30 Å and its highest filled level lies about 1.2 eV above the valence band); O4, 0.13 eV higher (its largest move is Ge's 0.28 Å and its highest filled level lies about 1.1 eV above the valence band); O3, 0.30 eV higher (its largest move is Ge's 0.37 Å, its shortest new contact is Ge–Ge at 2.56 Å and its highest filled level lies about 0.8 eV above the valence band); O1, 0.34 eV higher."]}, "run_times": {"this_property": ["The learned potential PET-OMat, relaxations of a supercell with a vacancy (89 atoms, 5 defect positions): 4.3 min on 16 vCPUs (AMD EPYC).", "r²SCAN relaxation in a fixed cell, 9 runs (5 k-points): from 34 s (89 atoms, 6 steps) to 62 s (89 atoms, 10 steps) on 16 vCPUs (AMD EPYC), summing to 6.8 min.", "r²SCAN single point, 25 runs: from 12 s (30 atoms, 54 k-points) to 89 s (89 atoms, 18 k-points) on 16 vCPUs (AMD EPYC), summing to 18 min.", "r²SCAN single point (30 atoms, 15 k-points): 13 s on 4 vCPUs (AMD EPYC).", "Together these used 7.8 vCPU-hours.", "Its runs, timed or not, include those on the perfect crystal, but not any shared ones behind its element's energy."]}}